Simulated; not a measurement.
{"formula": "SrLa2O4", "space_group": "Fd-3m", "property": "point defect", "of": {"defect": "O vacancy"}, "method": {"name": "DD-RSH-CAM supercell at one k-point, with the atoms held where r²SCAN left them after a search in PBEsol, and corrected for its size", "program": "VASP 6.6.1, with our DFT code for the band gap and the permittivities, and pydefect 0.10.1 for the correction", "known_error": "Seven anion vacancies' levels were 0.2 eV from measured ones on average."}, "notes": ["Charges from +2 to 0 were calculated, in a supercell of 56 atoms whose images lie 10.3 Å apart. There, at one mean-value k-point, away from Γ, VASP relaxed six defect structures with PBEsol, and then, with r²SCAN, the best at each charge that the defect held. A relaxation stops, often at its first step in the second functional, once it is predicted to gain under 4 meV more in the first or 8 meV in the second, and that gain is counted. One that runs out of steps may have up to 50 meV left. The size correction (after Kumagai and Oba) uses a static permittivity of 16.8.", "In our tests on nine oxides of Zn, Cd or main-group metals, DD-RSH-CAM's gap was always wider than the measured one, by 0.7 eV on average. So this gap may be too wide, and levels may lie nearer one edge or both than is given.", "The remaining notes are on the crystal's structure and ground state.", "The gap in r²SCAN is typically 20 to 30% too narrow, by our tests."], "caution": "Some of these results are doubtful; see the notes after them.", "structure": {"origin_choice": 2, "cell": {"a": 10.321}, "sites": [["Sr", "8a", 0.125, 0.125, 0.125], ["La", "16d", 0.5, 0.5, 0.5], ["O", "32e", 0.264, 0.264, 0.264]], "relaxed_in": "r²SCAN", "starting_structure": "a calculated one from the Materials Project"}, "values": {"host_band_gap_eV": 6.59, "stable_charges": [2, 1, 0], "further_charges_may_be_stable": true, "transition_levels": [{"charges": "+2/+1", "above_valence_band_eV": 3.92, "below_conduction_band_eV": 2.67}, {"charges": "+1/0", "above_valence_band_eV": 5.13, "below_conduction_band_eV": 1.46}]}, "ground_state": {"method": "r²SCAN", "program": "our DFT code", "energy_above_hull_meV_per_atom": 72, "magnetic_order": "none"}, "notes_on_the_results": {"notes": ["VASP then ran DD-RSH-CAM on three of the defect's structures and on the perfect cell, with the atoms held. Those are the states that were stable in r²SCAN or might become so, and the hybrid hasn't tested any other charge. The valence-band top is the perfect cell's highest level, moved by r²SCAN's step from its k-point to the true top, and the gap of 6.6 eV is DD-RSH-CAM's by our DFT code. DD-RSH-CAM's share of exact exchange falls from 100% at short range to 28% at long range, which is the inverse of the crystal's electronic permittivity, and is half way between at 0.4 Å.", "As the Fermi level rises through the gap, the defect's charge goes from +2 to +1, then 0. (+2/+1) lies 3.92 eV above the valence-band top and 2.67 eV below the conduction-band bottom. (+1/0) lies 5.13 eV above the valence-band top and 1.46 eV below the conduction-band bottom. No negative state was found to be stable in the gap.", "Counting from the valence-band top, the study from r²SCAN's energies, in HSE06's gap of 5.1 eV, has (+2/+1) at 2.81 eV; (+1/0) at 4.12 eV. That puts (+2/+1) 2.33 eV and (+1/0) 1.02 eV below HSE06's conduction-band bottom.", "At a charge of +2, its 3 nearest La (at first 2.44 Å away) move about 0.2 Å outwards, and its nearest Sr (at first 2.48 Å away) moves about 0.8 Å outwards. At a charge of +1, with one unpaired electron and 64% of the atoms' spin on one Sr and three La, its 3 nearest La (at first 2.44 Å away) move about 0.15 Å outwards, and its nearest Sr (at first 2.48 Å away) moves about 0.25 Å outwards. At a charge of 0, its 3 nearest La (at first 2.44 Å away) move about 0.1 Å outwards, and its nearest Sr (at first 2.48 Å away) moves about 0.2 Å outwards.", "Much of the conduction-band bottom lies on La, whose 4f levels r²SCAN misplaces, so the defect's levels are less sure than usual. No run was made at a negative charge, since the search stops where PBEsol shows no level of the defect's own for more electrons, so such a state isn't ruled out.", "The remaining notes are on the crystal's structure and ground state.", "Another structure of this formula, one from the Materials Project in space group Pnma, lies 30 meV per atom below the crystal."]}, "run_times": {"this_property": ["Our DFT code, r²SCAN DFPT permittivity and Born charges with their ground state (14 atoms, 4×4×4 k-mesh, further k-points of its own for the field's response): 9 s on 16 vCPUs (AMD EPYC).", "Our DFT code, RPA@r²SCAN dielectric matrix at one q-point with its ground state (14 atoms, 4 k-points, 1,147 empty bands, 150 eV screening cutoff): 20 s on 16 vCPUs (AMD EPYC).", "Our DFT code, DD-RSH-CAM single point (14 atoms, 3×3×3 k-mesh): 31 s on 16 vCPUs (AMD EPYC).", "Our DFT code, DD-RSH-CAM's screened stand-in single point with band energies (14 atoms, 3×3×3 k-mesh, bands at 2 k-points): 47 s on 16 vCPUs (AMD EPYC).", "Our DFT code, r²SCAN single point (14 atoms, 4×4×4 k-mesh): 8 s on 4 vCPUs (AMD EPYC).", "Our DFT code, HSE06 single point with band energies (14 atoms, 3×3×3 k-mesh, bands at 2 k-points): 36 s on 16 vCPUs (AMD EPYC).", "Our DFT code, r²SCAN single point with band energies (14 atoms, 4×4×4 k-mesh, bands at 4 k-points): 10 s on 4 vCPUs (AMD EPYC).", "Our DFT code, r²SCAN DFPT Γ-point phonons, permittivity and Born charges with their ground state (14 atoms, 4×4×4 k-mesh, further k-points of its own for the field's response): 31 s on 16 vCPUs (AMD EPYC).", "pydefect, finite-size charge corrections, 8 runs: 2 to 3 s each on 4 vCPUs, summing to 18 s.", "Its runs, timed or not, include those on the perfect crystal, and the semilocal search for the defect's structures."]}}